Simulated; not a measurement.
{"formula": "Tl3PS4", "space_group": "Pnma", "property": "relaxed structure and ground state", "method": {"name": "PBEsol", "program": "dft", "in_general": "The crystal is relaxed with density functional theory in a plane-wave PAW code, using PBEsol, a GGA functional, with spin. DFT starts from a learned potential's guess (PET-MAD or PET-OMat) where that lies near the starting structure, and from the starting structure too where the guess goes far. A few collinear magnetic orders are tried wherever a moment survives, and the relaxation keeps the starting symmetry unless such an order lowers it. All this is at 0 K, for perfectly ordered crystals, without zero-point energy, spin–orbit coupling, a Hubbard U or long-range dispersion forces.", "caveats": ["Spin–orbit coupling, which is left out, may narrow this gap. In our tests on 202 insulators with thallium, pooled over methods from PBE and r²SCAN to hybrids and G₀W₀, it took 0.15 eV off the gap in the median, and up to 1.0."]}, "structure": {"cell": {"a": 8.733, "b": 10.641, "c": 8.947}, "sites": [["Tl", "4c", 0.1113, 0.25, 0.1108], ["Tl", "8d", 0.0611, 0.5486, 0.3035], ["P", "4c", 0.2216, 0.25, 0.5287], ["S", "4c", 0.0053, 0.25, 0.439], ["S", "4c", 0.1978, 0.25, 0.7596], ["S", "8d", 0.1602, 0.592, 0.9666]], "relaxed_in": "PBEsol", "starting_structure": "a measured one from the Crystallography Open Database", "before_relaxation": {"space_group": "Pnma", "cell": {"a": 8.733, "b": 10.849, "c": 8.959}, "sites": [["Tl", "4c", 0.1219, 0.25, 0.1115], ["Tl", "8d", 0.0551, 0.5488, 0.3029], ["P", "4c", 0.224, 0.25, 0.527], ["S", "4c", 0.011, 0.25, 0.438], ["S", "4c", 0.202, 0.25, 0.755], ["S", "8d", 0.16, 0.5964, 0.965]]}}, "values": {"volume_Å3_per_atom": 25.98, "density_g_per_cm3": 6.17, "formation_energy_eV_per_atom": -0.406, "band_gap_eV": 1.79, "least_direct_gap_eV": 1.81, "magnetic_order": "none"}, "measured": ["Measured at an unlisted temperature: a = 8.733 Å, b = 10.849 Å and c = 8.959 Å (Bulletin de la Societe Chimique de France, page 429, 1981; COD 1530880). The relaxed volume is 2.0% smaller. In the measured cell, the relaxed fractional coordinates put every atom within 0.10 Å of its measured place."], "notes_on_the_results": {"notes": ["Relaxed Tl₃PS₄: space group Pnma, 32 atoms in the primitive cell, 25.98 Å³ per atom, 6.17 g/cm³", "Neighbours: Tl1 has 5 S at 2.99 to 3.47 Å and 2 Tl at 3.64 Å [2 more S at 3.88 Å]. Tl2 has 7 S at 3.03 to 3.44 Å and 1 Tl at 3.64 Å [1 more S at 4.09 Å]. P has 4 S (3 at 2.05 and 1 at 2.08 Å). S1 has 1 P at 2.05 Å and 6 Tl at 3.08 to 3.47 Å. S2 has 1 P at 2.08 Å and 5 Tl (2 at 3.03, 2 at 3.17 and 1 at 3.23 Å). S3 has 1 P at 2.05 Å and 4 Tl at 2.99 to 3.44 Å. The shortest Tl–P distance is 3.60 Å.", "Formation energy: −0.406 eV per atom, from hcp Tl (space group P6_3/mmc), black P (space group Cmce; measured enthalpies usually start from red P or else from white P, which lies higher) and orthorhombic S₈ (space group Fddd).", "Magnetism: no moments survive from a start with parallel spins.", "Band gap (PBEsol): 1.79 eV, indirect, from a point near k = (0, 0, 0.33) to a point near k = (0, 0.22, 0). At their nearest, the two edges' k-points lie 0.27 Å⁻¹ apart. The least direct gap is 1.81 eV, at a point near k = (0, 0, 0.17). Spin–orbit coupling, which is left out, may narrow this gap. In our tests on 202 insulators with thallium, pooled over methods from PBE and r²SCAN to hybrids and G₀W₀, it took 0.15 eV off the gap in the median, and up to 1.0. Here k is in the reciprocal axes of the conventional cell."]}, "run_times": {"this_calculation": ["The learned potential PET-MAD, first guess at the structure, which DFT may not use (32 atoms): 10 s on 4 vCPUs (Intel Xeon).", "PBEsol single point (32 atoms, 3×3×3 k-mesh, spin-polarised): 10 s on 16 vCPUs (AMD EPYC).", "PBEsol relaxation, 2 runs (32 atoms): 11 s (54 k-points, 2 steps) and 19 s (3×3×3 k-mesh, 9 steps) on 16 vCPUs (AMD EPYC).", "PBEsol single point with band energies, 2 runs (32 atoms, 3×3×3 k-mesh): 12 s (bands at 24 k-points) and 17 s (bands at 49 k-points) on 16 vCPUs (AMD EPYC).", "Together these used 19 vCPU-minutes."]}}